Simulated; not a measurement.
{"step": "CHCHCCHC* → CHCHCCH* + C*", "face": "tetragonal MoSi₂(110)", "about": "Part of a network of reactions for the thermal atomic layer deposition of MoSi2 on itself. The slab was cut from the crystal at rev-vdW-DF2's lattice (a = 3.215, c = 7.867 Å), and is 6.8 Å thick, with its lowest 50% of atoms held and Mo and Si outermost. In rev-vdW-DF2 its surface energy is 8% above that of the lowest face that was tried, (112), at chemical potentials midway between those of the film's equilibria with its two neighbouring solids. In rev-vdW-DF2's tests of this slab with Cl, CO and an adatom, a finer k-mesh than the energies' moved an energy of adsorption by up to 0.005 eV (0.2%), a wider cell (where the site was the same) by 0.007 eV (0.3%), and more held layers by 0.04 eV (2.1%), where the percentages are of those energies' mean size. The film is taken to be this form of the crystal, though it may grow in another, or be amorphous.", "method": "Plane-wave PAW DFT in our DFT code. rev-vdW-DF2 made the structures and vibrations, from starts that learned potentials proposed, and r²SCAN+rVV10, optB88-vdW and RPBE are single points on those structures. optB88-vdW is close kin to rev-vdW-DF2, so their agreement shows little, and RPBE has no dispersion, so it binds large fragments too weakly. A star marks what is adsorbed. Each fragment is alone in its cell on a clean face, where a film that grows is crowded and rough. Energies are electronic, with no zero-point energy unless they say so. The slab is Mo28Si56, with its lowest 42 atoms held, in a cell of 1.25 nm² by 22.5 Å, with a dipole correction. Its k-mesh is 2×2 shifted for structures and 3×3 for energies, which are extrapolated from a Gaussian smearing of 0.2 eV. Each energy had a search for lower electronic states. rev-vdW-DF2's also tested for a magnet, and the other methods have spin only where it found one. Wavenumbers are with the slab held still, so by the reduced mass the stretch of a bond to one of its atoms is too low, by up to about half where that atom is much the lighter. Reactants and products are each at their lowest found, and apart, from runs that aren't among those timed here. Atoms count as bonded within 1.22 times the sum of their covalent radii plus 0.1 Å, and hollows of different stacking aren't told apart.", "search": "The learned potential PET-MAD began 18 scans and 40 guesses with the bonds half made, and refined the lowest, which it also tried at 24 other places. Another learned potential climbed from 32 copies of the lowest tops. DFT tried 4 of the lowest paths, and a lower one may exist. Moves between sites and conformers are taken to be faster than the step. One calculator jumped between all these structures, which is the likely cause of any warning on its trajectory's energy.", "known_errors": ["Against 15 barriers of small molecules on Ru, Rh, Ir and NiAl, derived from measurements (three are those of functionals that match molecular beams, one of them RPBE), the mean absolute error was 0.41 eV (46% of the mean size) in rev-vdW-DF2, 0.50 (55%) in r²SCAN+rVV10, 0.35 (39%) in optB88-vdW and 0.16 (18%) in RPBE. On average rev-vdW-DF2 put the 7 from the gas 0.56 eV (77%) too low, the 5 splittings on the surface 0.29 eV (31%) too low and the 3 recombinations 0.28 eV (22%) too high. In rev-vdW-DF2, 29 differences between them of over 0.2 eV (0.87 on average) were 58% off, and 86% had the right sign. So rev-vdW-DF2 missed our pass mark (0.2 eV and 25%, with differences under 50% off and 85% right in sign). RPBE met it. Trends between faces are barely tested. No measured case had a halogen, a precursor or a large ligand, or was on Mo or a silicide.", "A random 162 steps were searched again on PET-MAD alone, about three times as hard and from another seed. In rev-vdW-DF2 its top was over 0.1 eV lower (about 14% of a typical barrier) in 24, and that much higher in 11. Only 10 of the lower ones were converged saddles that lead to the products, and those were at most 0.5 eV lower.", "As a test of the program alone, VASP made r²SCAN+rVV10 single points on the same structures for 1099 steps of smaller fragments without spin. Its barriers differed from our DFT code's by a mean 0.004 eV (0.6% of their mean size), and by at most 0.03."], "outcome": "The top is a saddle that was converged on DFT's forces, with a negative curvature along its mode. DFT relaxations from its two sides gave the structures before and after it. Those could stop at 0.05 eV/Å, so either may be a shelf and no true minimum.", "top_above_the_reactants_eV": {"rev-vdW-DF2": 1.35, "r²SCAN+rVV10": 1.4, "optB88-vdW": 1.35, "RPBE": 1.36, "range": "0.05 eV, 4% of their mean size (0.05 eV without RPBE)"}, "reaction_energy_eV": {"rev-vdW-DF2": -0.05, "r²SCAN+rVV10": -0.17, "optB88-vdW": -0.08, "RPBE": 0.01, "range": "0.18 eV, of values near zero (0.12 eV without RPBE)", "signs": "too near zero to tell"}, "rates": {"about": "By transition-state theory, at kT/h over the highest in free energy of the top and the two sides, with no tunnelling, diffusion or count of equivalent paths. Where two fragments meet, a constant is per site, and is to be multiplied by both coverages. The adsorbate's atoms vibrate harmonically on a rigid slab, with imaginary modes and those under 50 cm⁻¹ raised to that, which understates the entropy of what is loosely bound.", "°C": [200, 300, 400], "forward": {"rev-vdW-DF2_zero_point_change_to_the_top_eV": -0.07, "rev-vdW-DF2_prefactor_over_the_top_at_300_°C_per_s": "7.6e+12", "log10_rate_constant_per_s": {"rev-vdW-DF2": [-0.8, 1.6, 3.3], "r²SCAN+rVV10": [-1.4, 1.2, 3.0], "optB88-vdW": [-0.8, 1.6, 3.3], "RPBE": [-1.0, 1.5, 3.2], "range": [0.6, 0.4, 0.3], "range_without_RPBE": [0.6, 0.4, 0.3]}}, "backward": {"rev-vdW-DF2_zero_point_change_to_the_top_eV": -0.03, "rev-vdW-DF2_prefactor_over_the_top_at_300_°C_per_s": "9.4e+12", "log10_rate_constant_per_s": {"rev-vdW-DF2": [-1.6, 1.0, 2.8], "r²SCAN+rVV10": [-3.4, -0.5, 1.5], "optB88-vdW": [-1.9, 0.7, 2.6], "RPBE": [-1.1, 1.4, 3.1], "range": [2.3, 1.9, 1.6], "range_without_RPBE": [1.8, 1.5, 1.3]}}}, "in_rev-vdW-DF2": {"apart": {"CHCHCCHC*": "C to 1 Mo and 2 Si; C to 1 Mo; C to 1 Mo and 1 Si (×2)", "CHCHCCH*": "C to 1 Mo and 1 Si (×2); C to 1 Mo and 2 Si; C to 1 Mo", "C*": "C to 2 Mo and 2 Si"}, "along_the_path": {"before": {"eV_against_the_top_on_the_structures_mesh": -1.28, "parting_C1–C2_Å": 1.45, "bonded": "C to 2 Mo and 2 Si; C to 1 Mo (×2); C to 1 Mo and 1 Si (×2)"}, "top": {"eV_against_the_top_on_the_structures_mesh": 0.0, "parting_C1–C2_Å": 2.2, "bonded": "C to 2 Mo and 2 Si; C to 1 Mo and 1 Si (×3); C to 1 Mo"}, "after": {"eV_against_the_top_on_the_structures_mesh": -0.29, "parting_C1–C2_Å": 2.79, "bonded": "C to 2 Mo and 2 Si; C to 1 Mo and 1 Si (×2); C to 1 Mo and 2 Si; C to 1 Mo"}}, "at_the_top": {"bonds_to_the_slab_Å": {"C1–Si(s)": [1.8, 1.81], "C1–Mo(s)": [2.37, 2.38], "C2–Mo(s)": [2.19], "C2–Si(s)": [2.31], "C4–Si(s)": [1.95], "C4–Mo(s)": [2.27], "C5–Mo(s)": [2.36], "C7–Si(s)": [1.91], "C7–Mo(s)": [2.36]}, "own_bonds_Å": {"C2–H3": 1.1, "C2–C4": 1.41, "C4–C5": 1.42, "C5–H6": 1.1, "C5–C7": 1.41, "C7–H8": 1.1}, "bader_charge_e": -3.78, "bader_charges_e": {"C1": -1.94, "C2": -0.31, "H3": 0.07, "C4": -0.8, "C5": -0.09, "H6": 0.06, "C7": -0.8, "H8": 0.04}, "work_function_eV": {"clean": 4.45, "with_it": 4.29}, "d_band_centre_of_the_bonded_atoms_when_clean_eV": -0.11, "largest_move_of_a_slab_atom_Å": 0.45, "wavenumbers_cm-1": "340i 224 254 296 303 391 418 462 497 543 641 751 788 801 885 950 1051 1097 1229 1304 1431 2966 3008 3029", "structure_Å": "C1 0.00 0.00 0.84; C2 2.05 -0.12 1.64; H3 2.07 -0.57 2.64; C4 2.60 1.17 1.47; C5 2.98 2.29 2.26; H6 2.40 2.60 3.14; C7 4.11 3.00 1.81; H8 4.39 3.91 2.35; Si(s) -1.06 -1.23 0.05; Si(s) 0.81 1.23 -0.22; Mo(s) 1.64 -1.46 -0.04; Mo(s) -1.67 1.42 -0.09; Si(s) 3.56 0.40 -0.03; Mo(s) 2.58 2.91 0.02; Si(s) 5.31 2.43 0.43"}}, "run_times": ["a search for a fragment's poses with the learned potential PET-MAD (92 atoms): 783 s on 16 vCPUs (Intel Xeon).", "a search for a step's saddles with the learned potential PET-MAD (92 atoms): 1,702 s on 16 vCPUs (AMD EPYC).", "rev-vdW-DF2 search for a saddle and its ends in our DFT code, with the learned potential PET-MAD choosing the steps, 2 runs (92 atoms): 360 to 2,369 s each on 16 vCPUs (Intel Xeon).", "rev-vdW-DF2 relaxation of a slab in our DFT code (84 atoms): 23 s on 16 vCPUs (AMD EPYC).", "rev-vdW-DF2 single point on a slab in our DFT code, with a search for lower electronic states, 3 runs (84 to 92 atoms): 35 to 324 s each on 16 vCPUs (AMD EPYC, Intel Xeon).", "r²SCAN+rVV10 single point on a slab in our DFT code, with a search for lower electronic states, 2 runs (84 to 92 atoms): 122 to 251 s each on 16 vCPUs (AMD EPYC, Intel Xeon).", "optB88-vdW single point on a slab in our DFT code, with a search for lower electronic states, 2 runs (84 to 92 atoms): 63 to 92 s each on 16 vCPUs (Intel Xeon).", "RPBE single point on a slab in our DFT code, with a search for lower electronic states, 2 runs (84 to 92 atoms): 87 to 101 s each on 16 vCPUs (Intel Xeon).", "searches for saddles and their ends with a learned potential, and not DFT (92 atoms): 16 s on one shared H100.", "rev-vdW-DF2 force constants of an adsorbate by finite differences in our DFT code, 2 runs (92 atoms): 524 to 639 s each on 16 vCPUs (AMD EPYC, Intel Xeon)."]}